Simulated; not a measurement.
{"formula": "CrMoF5", "space_group": "P2_1/c", "property": "Bader charges", "method": {"name": "r²SCAN+U (U = 1 eV on Cr and 2.7 eV on Mo), with Bader's analysis of the density", "program": "our DFT code", "known_error": "In our tests on over 100 crystals, our DFT code's and VASP's mean charges of an element differed by 0.01 e in the median, and by about 0.3 e at most, in perchlorates, where our DFT code's match a calculation with all the electrons."}, "notes": ["A Bader charge is not an oxidation state: in a salt it's usually smaller, and in an alloy it also counts how the atoms share the space.", "Our own script averages the atoms' charges, and gives any maximum of the density on a bond between two like atoms of a non-metal or metalloid to those atoms.", "The remaining notes are on the crystal's structure and ground state.", "The gap in r²SCAN+U may be too narrow, but a U on Mo or W can also open a gap in a crystal that is really a metal.", "r²SCAN+U can choose the wrong magnetic order, or give one to a crystal that really has none."], "caution": "The crystal's structure or ground state is in some doubt; see the notes after the results.", "structure": {"cell": {"a": 5.214, "b": 9.804, "c": 8.395, "beta": 106.19}, "sites": [["Cr", "4e", 0.1007, 0.2262, 0.3751], ["Mo", "4e", 0.4827, 0.0153, 0.8003], ["F", "4e", 0.1473, 0.6001, 0.2678], ["F", "4e", 0.1872, 0.6398, 0.6427], ["F", "4e", 0.2541, 0.1566, 0.6516], ["F", "4e", 0.353, 0.1178, 0.9892], ["F", "4e", 0.4001, 0.1011, 0.3684]], "relaxed_in": "r²SCAN+U (U = 1 eV on Cr and 2.7 eV on Mo)", "starting_structure": "a calculated one from the Alexandria database"}, "values": {"mean_charges_e": {"Cr": 1.63, "Mo": 2.19, "F": -0.76}, "mean_basin_volumes_Å3": {"Cr": 11.7, "Mo": 13.2, "F": 15.0}}, "ground_state": {"method": "r²SCAN+U", "program": "our DFT code", "energy_above_hull_meV_per_atom": 138, "magnetic_order": "antiferromagnetic"}, "notes_on_the_results": {"notes": ["The basins leave out 3% of the cell, where the density is under 0.001 electrons per bohr³.", "The remaining notes are on the crystal's structure and ground state.", "The lowest calculated mixture of competing phases rests on the fitted energy of Mo, with which that metal's compounds are usually off by 0.1 eV for each of its atoms, and seldom by over 0.3. Alloys and other metal-rich compounds of Mo are left out in r²SCAN+U, and one of them might lower the mixture.", "A U works against bonds between atoms of Mo or W, and favours moments in their place. In this crystal, atoms of Mo or W have moments, and their polyhedra share edges or faces. Not all such neighbours really bond. But if these do, their moments, their couplings and the gap may be false, and a form with shorter bonds may be more stable."]}, "run_times": {"this_property": ["Our DFT code, r²SCAN+U single point with Bader charges (56 atoms, 54 k-points, spin-polarised): 93 s on 16 vCPUs (AMD EPYC)."]}}